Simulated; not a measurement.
{"formula": "La5Co2Zn2", "space_group": "Cmce", "property": "Bader charges", "method": {"name": "r²SCAN, with Bader's analysis of the density", "program": "our DFT code", "known_error": "In our tests on over 100 crystals, our DFT code's and VASP's mean charges of an element differed by 0.01 e in the median, and by about 0.3 e at most, in perchlorates, where our DFT code's match a calculation with all the electrons."}, "notes": ["Sites are numbered by element in the order of the structure's list, and are given only where an element's atoms differ by 0.05 e or more.", "A Bader charge is not an oxidation state: in a salt it's usually smaller, and in an alloy it also counts how the atoms share the space.", "Our own script averages the atoms' charges, and gives any maximum of the density on a bond between two like atoms of a non-metal or metalloid to those atoms.", "Electrons between the atoms, as in an electride, count as an atom's unless the density has a maximum there.", "The remaining notes are on the crystal's structure and ground state.", "r²SCAN puts the magnetic metals Cr, Fe and Co too low in energy beside many of their compounds, so one that has been made can seem unstable, most of all where that element is among its competing phases."], "values": {"mean_charges_e": {"La": 0.95, "Co": -1.33, "Zn": -1.05}, "charges_of_unlike_sites_e": {"La1": 0.74, "La2": 1.0}, "mean_basin_volumes_Å3": {"La": 25.9, "Co": 21.7, "Zn": 30.7}}, "structure": {"cell": {"a": 15.549, "b": 6.738, "c": 8.935}, "sites": [["La", "4a", 0, 0, 0], ["La", "16g", 0.1224, 0.1306, 0.323], ["Co", "8f", 0, 0.1399, 0.6016], ["Zn", "8d", 0.2063, 0, 0]], "relaxed_in": "r²SCAN", "starting_structure": "a calculated one from the Alexandria database"}, "ground_state": {"method": "r²SCAN", "program": "our DFT code", "energy_above_hull_meV_per_atom": 128, "magnetic_order": "none"}, "run_times": {"this_property": ["Our DFT code, r²SCAN single point with Bader charges (18 atoms, 240 k-points): 57 s on 16 vCPUs (Intel Xeon)."]}}